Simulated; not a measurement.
{"formula": "Sr3Sn2O7", "space_group": "I4/mmm", "property": "refractive index and optical absorption", "method": {"name": "r²SCAN by independent particles, moved to HSE06's gap, without excitons, local fields, phonons or spin–orbit coupling", "program": "dft", "known_error": "In our tests on 54 crystals with direct gaps over 1.2 eV, it missed the refractive index measured below the gap by 3% on average, while Abbe numbers were about a quarter too high, and absorption near the edge was often only half the measured."}, "notes": ["The onsets share the error of HSE06's gap. In our tests on 31 oxides and halides of Zn, Cd, Ga, In, Ge, Sn or Sb, HSE06's gap was nearly always narrower than the measured one, by 0.55 eV on average.", "The remaining notes are on the crystal's structure and ground state.", "The gap in r²SCAN is typically 20 to 30% too narrow, by our tests."], "structure": {"cell": {"a": 4.063, "c": 20.671}, "sites": [["Sr", "2a", 0, 0, 0], ["Sr", "4e", 0, 0, 0.1857], ["Sn", "4e", 0, 0, 0.4011], ["O", "2b", 0, 0, 0.5], ["O", "4e", 0, 0, 0.3021], ["O", "8g", 0, 0.5, 0.097]], "relaxed_in": "r²SCAN", "starting_structure": "a calculated one from the Alexandria database"}, "values": {"refractive_index_at_long_wavelengths": 1.87, "electronic_permittivity": 3.5, "refractive_index_at_589_nm": 1.9, "refractive_index_at_589_nm_by_polarisation": {"across c": 1.9, "along c": 1.91}, "birefringence_at_long_wavelengths": 0.016, "birefringence_at_589_nm": 0.017, "abbe_number": 39, "onset_of_direct_absorption_at_1_per_μm_eV": 4.44, "onset_above_band_gap_eV": 0.54, "onset_of_direct_absorption_at_10_per_μm_eV": 5.21, "direct_absorption_at_589_nm_per_μm": 0, "efficiency_of_an_ideal_solar_cell_0.5_μm_thick_by_direct_absorption_percent": 0.0}, "ground_state": {"method": "r²SCAN", "program": "dft", "energy_above_hull_meV_per_atom": 14, "magnetic_order": "none"}, "notes_on_the_results": {"notes": ["Every transition is moved up by 0.94 eV, which makes the least direct gap 4.38 eV, as in HSE06. The band gap in HSE06 is 3.90 eV, and without phonons nothing is absorbed between the two.", "The transition across r²SCAN's least direct gap, at Γ, is allowed: its Kane energy 2|p|²/m is 2.08 eV, as a mean over polarisations (3.1 across c and 0.00 along c). That is summed over the 2 transitions within about 0.03 eV of the lowest.", "Some polarisation reaches 1 per μm at 4.41 eV, and at 4.63 eV all of them do, a spread of 0.22 eV. By axis, it is first reached at 4.41 eV across c and 4.63 eV along c.", "Up to 11 eV, the mean ε₂, smoothed, has peaks of 4.3 at 8.4 eV and 4.5 at 9.5 eV.", "The remaining notes are on the crystal's structure and ground state.", "Another structure of this formula, one from the Materials Project in space group Cmcm, lies 13 meV per atom below the crystal."]}, "run_times": {"this_property": ["HSE06 single point (12 atoms, 64 k-points): 10 s on 16 vCPUs (AMD EPYC).", "r²SCAN single point with independent-particle optics, 2 runs (12 atoms, 100 k-points): 8 s (1 k-point for the optics, 35 empty bands) and 80 s (52 empty bands) on 4 vCPUs (AMD EPYC).", "Together these used 8.5 vCPU-minutes."]}}